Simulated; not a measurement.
{"formula": "NbCr2", "space_group": "Fd-3m", "property": "the elastic constants, and the bulk, shear and Young's moduli", "method": {"name": "small strains, starting from the crystal as relaxed in r²SCAN+D3", "program": "our DFT code", "run_in": "r²SCAN+D3", "as_run": ["Our DFT code strained the relaxed crystal, in r²SCAN+D3."], "in_general": "The cell is strained slightly along each independent direction, its atoms are relaxed, and the elastic constants are read from the stresses, in the ground state's own method and magnetic order. The moduli are Hill's means for a dense polycrystal at 0 K. They say how a perfect crystal gives at first, and nothing of when it yields or breaks. Our DFT code, VASP or ABINIT gives the forces and stresses, and our own scripts fit the constants to them. Outside our DFT code they also relax the atoms, and they correct VASP's stress for its cutoff."}, "notes": ["Our DFT code strained the relaxed crystal, in r²SCAN+D3."], "values": {"bulk_modulus_in_GPa": 250, "shear_modulus_in_GPa": 65, "Young's_modulus_in_GPa": 178}, "structure": {"origin_choice": 2, "cell": {"a": 6.884}, "sites": [["Nb", "8a", 0.125, 0.125, 0.125], ["Cr", "16d", 0.5, 0.5, 0.5]], "relaxed_in": "r²SCAN+D3", "starting_structure": "a measured one from the Crystallography Open Database"}, "notes_on_the_results": {"notes": ["Elastic constants in GPa (atoms relaxed under strains of about 2%): C₁₁ = 318, C₁₂ = 215, C₄₄ = 75.1.", "A polycrystal, by Hill's mean: bulk modulus 250 GPa, shear modulus 64.5 GPa, Young's modulus 178 GPa, Poisson's ratio 0.38."]}, "run_times": {"this_calculation": ["Our DFT code, r²SCAN+D3 relaxation in a fixed cell for the elastic constants, 2 runs (6 atoms, 14×14×14 k-mesh, 3 steps): 34 s each on 16 vCPUs (AMD EPYC)."]}}